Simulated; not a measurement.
{"formula": "Rb3HoTm2S6", "space_group": "C2/m", "property": "relaxed structure and formation energy", "method": {"name": "r²SCAN+rVV10", "program": "our DFT code"}, "notes": ["A learned potential took the relaxation's first steps, and DFT finished it. No distortion of lower symmetry was looked for, except any that an order of spins or orbitals brings, so the crystal may be unstable against one.", "The hull is built from a list of measured and predicted phases of these elements, in the same method. Most of those were relaxed by a learned potential and then loosely by DFT, which in a few left the potential's cell as it was.", "A label such as Rb1 counts that element's sites, in the structure's order.", "The formation energy is relative to bcc Rb, hcp Ho (taken without spin, though weak 5d moments would lower that metal by about 20 meV per atom in r²SCAN with 4f frozen), hcp Tm (taken without spin, though weak 5d moments would lower that metal by about 25 meV per atom in r²SCAN with 4f frozen) and orthorhombic S₈.", "Our list of phases has no other structure of this formula, so none was compared.", "Ho and Tm are calculated as trivalent, with their 4f electrons held in the core, so those moments and levels are left out. Their PAW files are pslibrary's, regenerated with an added f projector that was set by agreement with VASP.", "Holding 4f in the core leaves false steps in formation energy from one lanthanide to the next. The energy above the hull mostly cancels these steps. A frozen 4f shell overstates the lanthanides' contraction. In our r²SCAN tests against measured cells, insulators' volumes were typically 2% too large with Pr or Nd and 1 to 2% too small with Dy to Tm, against 0.5% too large with Y, La or Lu. Tm's empty 4f level may really lie below the conduction band, and narrow the gap.", "The gap in r²SCAN+rVV10 is usually too narrow, unless a real 4f level lies inside it."], "structure": {"cell": {"a": 6.912, "b": 11.971, "c": 7.943, "beta": 106.87}, "sites": [["Rb", "2a", 0, 0, 0], ["Rb", "4g", 0, 0.3338, 0], ["Ho", "2d", 0, 0.5, 0.5], ["Tm", "4h", 0, 0.1667, 0.5], ["S", "4i", 0.2283, 0, 0.6916], ["S", "8j", 0.2318, 0.3322, 0.6918]], "relaxed_in": "r²SCAN+rVV10", "before_relaxation": {"source": "a calculated one from the Alexandria database", "space_group": "C2/m", "cell": {"a": 6.994, "b": 12.115, "c": 8.025, "beta": 106.89}, "sites": [["Rb", "2a", 0, 0, 0], ["Rb", "4g", 0, 0.3336, 0], ["Ho", "2d", 0, 0.5, 0.5], ["Tm", "4h", 0, 0.1667, 0.5], ["S", "4i", 0.2279, 0, 0.69], ["S", "8j", 0.2311, 0.3323, 0.6901]]}}, "values": {"formation_energy_eV_per_atom": -2.183, "energy_above_hull_meV_per_atom": 0, "band_gap_eV": 2.63, "gap_is_direct": false, "least_direct_gap_eV": 3.05, "density_g_per_cm3": 5.02, "volume_Å3_per_atom": 26.21, "magnetic_order_without_4f_moments": "none", "dimensions_of_bonding": 3, "is_polar": false, "nearest_neighbours_Å": {"Tm–S": 2.72, "Ho–S": 2.74, "Rb–S": 3.28}, "neighbours": {"Rb1": "6 S (2 at 3.28 and 4 at 3.29 Å)", "Rb2": "6 S (2 at 3.28 and 4 at 3.29 Å)", "Ho": "6 S at 2.74 Å [HoS₆ octahedron, angles 86 to 94°]", "Tm": "6 S at 2.72 Å [TmS₆ octahedron, angles 86 to 94°]", "S1": "2 Tm at 2.72 Å, 1 Ho at 2.74 Å and 3 Rb (1 at 3.28 and 2 at 3.29 Å)", "S2": "2 Tm at 2.72 Å, 1 Ho at 2.74 Å and 3 Rb (1 at 3.28 and 2 at 3.29 Å)"}, "shortest_distances_of_other_pairs_Å": {"Rb–Rb": 3.98, "Ho–Tm": 3.99, "Tm–Tm": 3.99}, "lowest_mixture_of_other_formulas": [{"formula": "RbTmS2", "space_group": "R-3m", "share_of_atoms": 0.667, "formation_energy_eV_per_atom": -2.182, "structure_is_from": "the Materials Project"}, {"formula": "RbHoS2", "space_group": "R-3m", "share_of_atoms": 0.333, "formation_energy_eV_per_atom": -2.183, "structure_is_from": "the Materials Project"}], "energy_above_that_mixture_meV_per_atom": 0}, "notes_on_the_results": {"notes": ["Through its 6 S, Ho shares edges with 6 Tm. Through its 6 S, Tm shares edges with 3 Ho and 3 Tm. That count leaves out Rb.", "No moments survive from a start with parallel spins.", "The band gap is indirect, from Γ to the zone-boundary point k = (0, 1, 0). The least direct gap lies at a point near k = (0.5, 0.39, −0.5). Here k is in the reciprocal axes of the conventional cell."], "on_the_method": {"known_error": "On compounds with a large volume per atom in our tests, it missed measured formation enthalpies by 0.06 eV per atom and volumes by 1.7% on average. Its competing phases and elements may have used any of our builds. Put on one zero, their energies agreed within 0.13 meV per atom in nine of ten, but about one magnetic run in fifty ended in another state."}}, "run_times": {"relaxation_and_ground_state": ["The learned potential PET-OMat, first guess at the structure, which DFT may not use (12 atoms): 10 s on 4 vCPUs (AMD EPYC).", "Our DFT code, r²SCAN+rVV10 single point (12 atoms, 30 k-points, spin-polarised): 30 s on 4 vCPUs (Intel Xeon).", "Our DFT code, r²SCAN+rVV10 single point (12 atoms, 160 k-points): 12 s on 16 vCPUs (Intel Xeon).", "Our DFT code, r²SCAN+rVV10 relaxation (12 atoms, 30 k-points, 5 steps): 8 s on 16 vCPUs (Intel Xeon).", "Our DFT code, r²SCAN+rVV10 single point with band energies (12 atoms, 30 k-points, bands at 76 k-points): 12 s on 16 vCPUs (Intel Xeon).", "Our DFT code, r²SCAN+rVV10 single point with band energies, 2 runs (12 atoms, 30 k-points): 18 s (bands at 18 k-points) and 20 s (bands at 27 k-points) on 4 vCPUs (Intel Xeon).", "Together these used 14 vCPU-minutes."]}}